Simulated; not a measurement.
{"formula": "La12Fe6Sn", "space_group": "Im-3", "property": "magnetic moments under pressure", "method": {"name": "r²SCAN, from cells of slightly less and more volume with the shape and atoms relaxed, at 0 K", "program": "dft", "known_error": "In our tests of r²SCAN on three strongly magnetic metals, the net moment's fall with pressure was within 12% of the measured one in two of them, but three times too small in YFe₂, and in 29 crystals whose d ln m/d ln V was 1 or more, another meta-GGA found no magnetic order in half, and typically differed by a factor of two in the rest."}, "notes": ["The values leave out spin–orbit coupling.", "The remaining notes are on the crystal's structure and ground state.", "r²SCAN puts the magnetic metals Cr, Fe and Co too low in energy beside many of their compounds, so one that has been made can seem unstable, most of all where that element is among its competing phases.", "A non-collinear magnetic order, of which none was calculated, may be lower.", "r²SCAN can give a metal moments that are too large, or that the real one lacks, and can choose the wrong order."], "caution": "The crystal's structure or ground state is in some doubt; see the notes after the results.", "structure": {"cell": {"a": 10.318}, "sites": [["La", "24g", 0, 0.1952, 0.3002], ["Fe", "12e", 0.1071, 0, 0.5], ["Sn", "2a", 0, 0, 0]], "relaxed_in": "r²SCAN", "starting_structure": "a guess, made by putting other elements into a known structure and scaling its cell"}, "values": {"log_moment_slope_with_log_volume": 0.81, "hydrostatic_bulk_modulus_GPa": 36.9}, "ground_state": {"method": "r²SCAN", "program": "dft", "energy_above_hull_meV_per_atom": 153, "magnetic_order": "antiferromagnetic"}, "notes_on_the_results": {"notes": ["With 2% less and more volume (steps of 0.02 in ln V), and the shape and atoms relaxed, in the same magnetic order, the pressure changes by +0.77 and −0.71 GPa, which is a bulk modulus of 36.9 GPa.", "The integral of the spin density's size, which is 1.13 μB per atom, changes by −1.61% when squeezed and by +1.62% when stretched, so d ln m/d ln V is 0.81.", "The remaining notes are on the crystal's structure and ground state.", "In its magnetic order, a distortion strains the crystal by up to 0.9% and shifts atoms by up to 0.03 Å, which is averaged out in the structure that is given."]}, "run_times": {"this_property": ["r²SCAN relaxation in a fixed cell, 8 runs (38 atoms, 96 k-points, spin-polarised): from 3.0 min to 8.8 min (both of those: 4 steps) on 16 vCPUs, summing to 48 min."]}}